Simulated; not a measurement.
{"formula": "InTe", "space_group": "Fm-3m", "property": "Bader charges", "method": {"name": "r²SCAN+rVV10, with Bader's analysis of the density", "program": "our DFT code", "known_error": "In our tests on over 100 crystals, our DFT code's and VASP's mean charges of an element differed by 0.01 e in the median, and by about 0.3 e at most, in perchlorates, where our DFT code's match a calculation with all the electrons."}, "notes": ["A Bader charge is not an oxidation state: in a salt it's usually smaller, and in an alloy it also counts how the atoms share the space.", "Our own script averages the atoms' charges, and gives any maximum of the density on a bond between two like atoms of a non-metal or metalloid to those atoms.", "Electrons between the atoms, as in an electride, count as an atom's unless the density has a maximum there.", "The values leave out spin–orbit coupling.", "The remaining notes are on the crystal's structure and ground state.", "The measured crystal that matches it was made under high pressure, and may be only metastable at normal pressure.", "A real form can lie above another if it is made at high pressure or temperature. DFT can also misrank two forms, as r²SCAN puts rutile above anatase, and hcp Co above bcc."], "caution": "The crystal's structure or ground state is in some doubt; see the notes after the results.", "structure": {"cell": {"a": 6.19}, "sites": [["In", "4a", 0, 0, 0], ["Te", "4b", 0.5, 0.5, 0.5]], "relaxed_in": "r²SCAN+rVV10", "starting_structure": "a measured one from the Crystallography Open Database"}, "values": {"mean_charges_e": {"In": 0.67, "Te": -0.67}, "mean_basin_volumes_Å3": {"In": 22.9, "Te": 36.4}}, "ground_state": {"method": "r²SCAN+rVV10", "program": "our DFT code", "energy_above_hull_meV_per_atom": 48, "magnetic_order": "none"}, "notes_on_the_results": {"notes": ["The remaining notes are on the crystal's structure and ground state.", "The crystal lies 48 meV per atom above another structure of this formula, one built by analogy with a form of InSe, in space group R3m."]}, "run_times": {"this_property": ["Our DFT code, r²SCAN+rVV10 single point with Bader charges (2 atoms, 15×15×15 k-mesh): 7 s on 4 vCPUs (Intel Xeon)."]}}